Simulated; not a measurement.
{"formula": "TaVNi", "space_group": "Amm2", "property": "Bader charges", "method": {"name": "r²SCAN, with Bader's analysis of the density", "program": "our DFT code", "known_error": "In our tests on over 100 crystals, our DFT code's and VASP's mean charges of an element differed by 0.01 e in the median, and by about 0.3 e at most, in perchlorates, where our DFT code's match a calculation with all the electrons."}, "notes": ["Sites are numbered by element in the order of the structure's list, and are given only where an element's atoms differ by 0.05 e or more.", "A Bader charge is not an oxidation state: in a salt it's usually smaller, and in an alloy it also counts how the atoms share the space.", "Our own script averages the atoms' charges, and gives any maximum of the density on a bond between two like atoms of a non-metal or metalloid to those atoms.", "Electrons between the atoms, as in an electride, count as an atom's unless the density has a maximum there.", "The values leave out spin–orbit coupling."], "values": {"mean_charges_e": {"Ta": 0.59, "V": 0.35, "Ni": -0.95}, "charges_of_unlike_sites_e": {"V1": 0.19, "V2": 0.74, "V3": 0.24, "Ni1": -1.06, "Ni2": -0.83}, "mean_basin_volumes_Å3": {"Ta": 16.1, "V": 11.4, "Ni": 13.7}}, "structure": {"cell": {"a": 8.008, "b": 4.878, "c": 8.439}, "sites": [["Ta", "4c", 0.1942, 0, 0], ["Ta", "4c", 0.3157, 0, 0.3347], ["V", "2a", 0, 0, 0.4868], ["V", "2b", 0.5, 0, 0.8149], ["V", "4d", 0, 0.2457, 0.2459], ["Ni", "4c", 0.2556, 0, 0.6595], ["Ni", "4e", 0.5, 0.2444, 0.0633]], "relaxed_in": "r²SCAN", "starting_structure": "a calculated one from the Materials Project"}, "ground_state": {"method": "r²SCAN", "program": "our DFT code", "energy_above_hull_meV_per_atom": 12, "magnetic_order": "none"}, "run_times": {"this_property": ["Our DFT code, r²SCAN single point with Bader charges (12 atoms, 600 k-points): 40 s on 16 vCPUs (AMD EPYC)."]}}